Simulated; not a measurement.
{"formula": "NaBa4Bi3O", "space_group": "I4/mcm", "property": "orbital make-up of the electronic states", "method": {"name": "r²SCAN+rVV10, with Löwdin's projections of the states", "program": "our DFT code", "known_error": "In our tests on 61 crystals, our DFT code and VASP agreed within 0.05 eV on a centre and 1 point on a share nine times in ten, but another choice of orbitals often changes a share by 10 to 60% of itself, and typically moves a centre by 0.1 eV, or by 0.3 for an early metal's d and 0.7 for a metal's p."}, "notes": ["Our DFT code projects the states on free atoms' orbitals, made orthogonal by Löwdin's method, and our own script averages over energy, so counts and shares are approximate.", "A shell's centre is the mean energy of the middle 80% of its filled states, over all its element's atoms, and its marks are the means around their 10% and 90% points. Its count includes its share of the bonds, so a formally empty shell has one too.", "What a shell has below the lowest energy that is counted, as in the 2s bands of N, O and F, is left out, so its count can be short.", "Energies are from the valence-band top, and states are counted down to −12 eV, or −17 for Ba 5p and Bi 6s. A shell may have gaps between its marks, so its centre is a mean and needn't be a level. Weight in a distant band can pull a mark far out, and the centre too.", "The shares of the highest filled and the lowest empty state are means over any states that are degenerate with them. Those within 0.3 eV can differ, since a flatter band nearby can outweigh that state.", "The rest of the states lies in shells that aren't named, such as most elements' outer s, or in no orbital, as between the atoms. Most metals' empty p shells aren't projected on, so their neighbours' counts and shares take in part of that weight.", "The empty d shell of Ba is projected on for the shares, and not for the counts.", "The d shell of Ba is wide enough to take in part of the neighbours' states, so its weight in the filled states can be too high.", "These states are calculated without spin–orbit coupling, which would split Ba 5p and Bi 6p.", "The remaining notes are on the crystal's structure and ground state.", "Without spin–orbit coupling, the gap in r²SCAN+rVV10 of a compound of Pb, Bi or Po can be far wider than the real one, as it is in PbTe and Bi₂Te₃.", "With spin–orbit coupling a gap in r²SCAN+rVV10 is usually too narrow, so it needn't be nearer the real one than the gap without."], "values": {"filled_shells": {"Ba 5p": {"electrons_per_atom": 5.9, "centre_eV": -13.5, "lower_mark_eV": -13.9, "upper_mark_eV": -12.9}, "Bi 6s": {"electrons_per_atom": 1.8, "centre_eV": -9.97, "lower_mark_eV": -11.1, "upper_mark_eV": -9.6}, "Bi 6p": {"electrons_per_atom": 4.5, "centre_eV": -1.39, "lower_mark_eV": -2.5, "upper_mark_eV": -0.7}, "O 2p": {"electrons_per_atom": 5.3, "centre_eV": -3.09, "lower_mark_eV": -3.2, "upper_mark_eV": -2.6}}, "shares_within_0.3_eV_of_the_valence_band_top_percent": {"Bi 6p": 79, "Ba 5d": 19, "the rest": 3}, "shares_within_0.3_eV_of_the_conduction_band_bottom_percent": {"Bi 6p": 44, "Ba 5d": 37, "Bi 6s": 5, "O 2p": 1, "the rest": 14}, "shares_of_the_highest_filled_state_percent": {"Bi 6p": 82, "Ba 5d": 17, "the rest": 2}, "shares_of_the_lowest_empty_state_percent": {"Bi 6p": 40, "Ba 5d": 34, "Bi 6s": 6, "the rest": 19}}, "structure": {"cell": {"a": 8.742, "c": 16.995}, "sites": [["Na", "4c", 0, 0, 0], ["Ba", "16l", 0.1584, 0.6584, 0.1547], ["Bi", "4a", 0, 0, 0.25], ["Bi", "8h", 0.3749, 0.8749, 0], ["O", "4b", 0, 0.5, 0.25]], "relaxed_in": "r²SCAN+rVV10", "starting_structure": "a guess, made by putting other elements into another crystal's structure, and relaxing or resizing it with learned potentials"}, "ground_state": {"method": "r²SCAN+rVV10", "program": "our DFT code", "energy_above_hull_meV_per_atom": 0, "magnetic_order": "none"}, "notes_on_the_results": {"notes": ["The highest energy at which Ba 5p holds most of the states is −12.77 eV, and the next band begins 1.80 eV above that."]}, "run_times": {"this_property": ["Our DFT code, r²SCAN+rVV10 single point with density of states, 2 runs (18 atoms, 4×4×4 k-mesh, 7×7×7 k-mesh for the density of states): 21 to 23 s each on 16 vCPUs (AMD EPYC).", "Of these, the runs added for the analysis of the shells (methods run: r²SCAN+rVV10) used 6.1 vCPU-minutes.", "Of these, the runs added for the analysis of the band edges (methods run: r²SCAN+rVV10) used 5.6 vCPU-minutes.", "A calculation may also rest on runs that weren't added for it."]}}